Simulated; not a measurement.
{"formula": "BaVF6", "space_group": "P-1", "property": "dielectric response", "method": {"name": "r²SCAN+U (U = 1 eV on V) finite displacements for the vibrations and the Born charges, by forces and Berry phases, and HSE06 perturbation theory for the electronic permittivity, at 0 K, in its magnetic order", "program": "dft", "known_error": "In our tests of this method on magnetic insulators in which HSE06 gave a value, most of them with a U, the electronic permittivity was typically 5% from the measured one (12 crystals, whose mean errors reached 10%), and the static one typically 7% (15, many measured at room temperature, whose mean errors reached 21%)."}, "notes": ["Perturbation theory here doesn't take r²SCAN with spin, so the electronic permittivity is HSE06's, on the same structure.", "The indices and the reflectance, at normal incidence, hold well below the gap and above the vibrations, and the polarisability is by Clausius and Mossotti's relation. A single permittivity is a mean over directions, and the single index and the reflectance follow from the mean electronic permittivity. The principal indices are listed lowest first, and the birefringence is their spread.", "Tensors have x along a and y in the plane of a and b, and a Born tensor is that of the atom at its site's listed position, with a row for each direction of the field. An element's sites are numbered in the structure's order.", "The listed frequencies are harmonic, at Γ and transverse, with each degenerate set given once. Stability away from Γ wasn't calculated.", "The remaining notes are on the crystal's structure and ground state.", "In our tests on five chlorides and bromides, the gap in r²SCAN with a U was up to 1.5 eV too narrow. We have tested no fluoride, whose gap may be several eV too narrow.", "r²SCAN+U can choose the wrong magnetic order, or give one to a crystal that really has none.", "A U can give moments to a compound with one d electron that really has none, as it does the metal SrVO₃, and VO₂, whose ions really pair.", "With a U, an order of the d orbitals can distort a crystal far more than it really does."], "caution": "Some of these results are doubtful; see the notes after them.", "structure": {"cell": {"a": 4.8, "b": 4.819, "c": 4.965, "alpha": 97.98, "beta": 98.12, "gamma": 98.08}, "sites": [["Ba", "1a", 0, 0, 0], ["V", "1h", 0.5, 0.5, 0.5], ["F", "2i", 0.1991, 0.2696, 0.5763], ["F", "2i", 0.2604, 0.5737, 0.1971], ["F", "2i", 0.4234, 0.8065, 0.7354]], "relaxed_in": "r²SCAN+U (U = 1 eV on V)", "starting_structure": "a calculated one, made by putting other elements into a structure from the Materials Project or the Crystallography Open Database and relaxing it with the learned potential PET-OMat"}, "values": {"static_permittivity": 9.88, "electronic_permittivity": 2.51, "ionic_permittivity": 7.37, "refractive_index": 1.58, "principal_refractive_indices": [1.566, 1.573, 1.61], "birefringence": 0.044, "reflectance_below_the_gap": 0.051, "electronic_polarisability_Å3_per_formula_unit": 8.87, "static_permittivity_tensor": [[9.86, 0.86, 0.39], [0.86, 10.2, 0.68], [0.39, 0.68, 9.63]], "electronic_permittivity_tensor": [[2.51, 0.05, 0.03], [0.05, 2.5, 0.04], [0.03, 0.04, 2.51]], "born_charges_e": [{"site": "Ba", "mean": 2.86, "tensor": [[2.88, 0.06, -0.01], [-0.04, 2.89, 0.08], [0.08, 0, 2.81]]}, {"site": "V", "mean": 4.32, "tensor": [[4.36, 0.28, 0.17], [0.44, 4.31, 0.13], [0.05, 0.23, 4.29]]}, {"site": "F1", "mean": -1.19, "tensor": [[-1.4, -0.74, 0.2], [-0.73, -1.3, 0.2], [0.21, 0.19, -0.88]]}, {"site": "F2", "mean": -1.2, "tensor": [[-1.11, 0.25, -0.61], [0.22, -1.02, 0.32], [-0.63, 0.31, -1.46]]}, {"site": "F3", "mean": -1.2, "tensor": [[-1.11, 0.32, 0.33], [0.31, -1.28, -0.63], [0.35, -0.62, -1.21]]}], "infrared_active_frequencies_cm-1": [100, 103, 114, 201, 210, 215, 266, 280, 331, 543, 547, 591], "permittivity_that_each_adds": [1.85, 1.81, 2.25, 0.01, 0.01, 0.01, 0.15, 0.06, 0.08, 0.38, 0.4, 0.36], "other_optical_frequencies_cm-1": [62, 126, 139, 210, 248, 285, 431, 483, 617], "highest_polar_longitudinal_frequency_cm-1": 716}, "ground_state": {"method": "r²SCAN+U", "program": "dft", "energy_above_hull_meV_per_atom": 0, "magnetic_order": "ferromagnetic", "kind_of_order_is_decided_in_this_method": false}, "notes_on_the_results": {"notes": ["Of the 7.37 that the ions add to the mean permittivity, 2.25 comes from the vibration at 114 cm⁻¹ (kinetic energy 53% Ba and 41% F), 1.85 from that at 100 cm⁻¹ (54% Ba, 36% F and 11% V) and 1.81 from that at 103 cm⁻¹ (53% Ba, 37% F and 10% V). The polar vibrations' mean frequency, weighted by what each adds and taken over inverse squares, is 117 cm⁻¹.", "The lowest optical vibration's kinetic energy is 100% F, and the highest one's 100% F.", "Where the gap without exact exchange is narrow or closed, as it is here, HSE06's electronic permittivity can be far off.", "The structure's symmetry forbids piezoelectricity.", "For comparison, the crystal was relaxed again and calculated wholly in PBEsol, with a U of 2.4 eV on V. Its volume there is 0.3% larger, and its space group is C2/m. Its gap on the k-mesh is then 1.32 eV. That gives a mean electronic permittivity of 2.77 and a static one of 11.7, with the lowest vibration at 11 cm⁻¹. That relaxation, and any run in PBEsol with phonons or Berry phases, count in this record's times, but not in its values.", "The remaining notes are on the crystal's structure and ground state.", "The crystal's relaxation began in space group R-3 with 8 atoms in the primitive cell, and didn't keep that symmetry.", "The magnetic order is undecided, since the lowest states are too close to rank with confidence.", "The gap depends on the order: in r²SCAN+U and on the same k-points, another state, with opposed spins and no net moment, has a gap that is 0.11 eV wider."]}, "run_times": {"this_property": ["r²SCAN+U finite-difference Γ-point phonons with their ground state (8 atoms, 240 k-points, spin-polarised): 12 min on 16 vCPUs (AMD EPYC).", "r²SCAN+U single point with Berry-phase polarisation, 25 runs (8 atoms, 8×8×8 k-mesh, spin-polarised): 18 to 55 s each on 16 vCPUs, summing to 15 min.", "HSE06 single point (8 atoms, 75 k-points, spin-polarised): 3.1 min on 16 vCPUs (AMD EPYC).", "HSE06 DFPT permittivity and Born charges with their ground state (8 atoms, 75 k-points, further k-points of its own for the field's response, spin-polarised): 5.3 min on 16 vCPUs (AMD EPYC).", "PBEsol+U single point, 4 runs (8 atoms, spin-polarised): from 6 s (48 k-points, light settings) to 12 s (96 k-points) on 4 vCPUs (AMD EPYC), summing to 35 s.", "PBEsol+U search for the lowest filling of the orbitals, 2 runs (8 atoms, 3×3×3 k-mesh, spin-polarised, light settings): 5 to 35 s each on 4 vCPUs (AMD EPYC).", "PBEsol+U relaxation, 2 runs (8 atoms, spin-polarised): 19 s (392 k-points, 2 steps) and 22 s (96 k-points, 13 steps) on 16 vCPUs (AMD EPYC).", "PBEsol+U single point with band energies, 3 runs (8 atoms, 392 k-points, spin-polarised): from 12 s (bands at 52 k-points) to 15 s (bands at 305 k-points) on 16 vCPUs (AMD EPYC), summing to 40 s.", "PBEsol+U DFPT Γ-point phonons, permittivity and Born charges with their ground state (8 atoms, 240 k-points, 288-point k-mesh for the field's response in a reduced basis, 672-point k-mesh for the sum of the electric susceptibility, spin-polarised): 5.1 min on 16 vCPUs (AMD EPYC).", "Together these used 11 vCPU-hours."]}}